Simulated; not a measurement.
{"formula": "La2Au3ZnGe4", "space_group": "P-4m2", "property": "relaxed structure and formation energy", "method": {"name": "r²SCAN", "program": "our DFT code", "known_error": "On alloys and other crystals with few anions or none in our tests, it missed measured formation enthalpies by 0.05 eV per atom and volumes by 1.5% on average. Its competing phases and elements may have used any of our builds. Put on one zero, their energies agreed within 0.13 meV per atom in nine of ten, but about one magnetic run in fifty ended in another state."}, "notes": ["A learned potential took the relaxation's first steps, and DFT finished it. No distortion of lower symmetry was looked for, except any that an order of spins or orbitals brings, so the crystal may be unstable against one.", "The values with spin–orbit coupling rest on a further run, with no atom moved. All the others leave it out. In our tests on six compounds, our DFT code and VASP differed by 0.01 eV per atom on average in the coupling's effect on the formation energy.", "The hull is built from a list of measured and predicted phases of these elements, in the same method. Most of those were relaxed by a learned potential and then loosely by DFT, which in a few left the potential's cell as it was.", "In our tests the cohesive energies of 22 transition metals missed by 0.4 eV per atom on average, and a compound carries its elements' errors in proportion.", "The states at the Fermi level are averaged over about 0.1 eV.", "A label such as Au1 counts that element's sites, in the structure's order.", "The formation energy is relative to double hcp La, fcc Au, hcp Zn and diamond Ge.", "Our list of phases has no other structure of this formula, so none was compared."], "values": {"formation_energy_eV_per_atom": -0.628, "energy_above_hull_meV_per_atom": 9, "cohesive_energy_eV_per_atom": 4.14, "band_gap_eV": 0.0, "states_at_fermi_level_per_eV_per_atom": 0.29, "unenhanced_sommerfeld_coefficient_mJ_per_K2_per_mol_of_atoms": 0.67, "density_g_per_cm3": 9.79, "volume_Å3_per_atom": 20.77, "magnetic_order": "none", "formation_energy_with_spin_orbit_eV_per_atom": -0.648, "band_gap_with_spin_orbit_eV": 0.0, "states_at_fermi_level_with_spin_orbit_per_eV_per_atom": 0.29, "dimensions_of_bonding": 3, "is_polar": false, "nearest_neighbours_Å": {"Au–Ge": 2.52, "Zn–Ge": 2.62, "La–Ge": 3.37}, "neighbours": {"La": "8 Ge (4 at 3.37 and 4 at 3.47 Å), 6 Au (4 at 3.40 and 2 at 3.42 Å) and 2 Zn at 3.42 Å [1 more Ge at 3.98 Å]", "Au1": "4 Ge at 2.62 Å, 4 Zn at 3.14 Å and 4 La at 3.42 Å", "Au2": "5 Ge (1 at 2.52 and 4 at 2.61 Å) and 4 La at 3.40 Å", "Zn": "4 Ge at 2.62 Å, 4 Au at 3.14 Å and 4 La at 3.42 Å", "Ge1 and Ge2": "4 Au at 2.61 Å, 4 Ge at 3.14 Å and 4 La at 3.47 Å", "Ge3": "3 Au (1 at 2.52 and 2 at 2.62 Å), 2 Zn at 2.62 Å and 4 La at 3.37 Å [1 more La at 3.98 Å]"}, "lowest_mixture_of_other_formulas": [{"formula": "La2Au4ZnGe3", "space_group": "P-4m2", "share_of_atoms": 0.4, "formation_energy_eV_per_atom": -0.672, "structure_is_from": "Alexandria"}, {"formula": "LaAuGe", "space_group": "P6_3mc", "share_of_atoms": 0.34, "formation_energy_eV_per_atom": -0.977, "structure_is_from": "the Materials Project"}, {"formula": "Ge", "share_of_atoms": 0.167}, {"formula": "LaAu4Zn9", "space_group": "I4/mcm", "share_of_atoms": 0.093, "formation_energy_eV_per_atom": -0.386, "structure_is_by_analogy": true}], "energy_above_that_mixture_meV_per_atom": 9}, "structure": {"cell": {"a": 4.441, "c": 10.532}, "sites": [["La", "2g", 0, 0.5, 0.2465], ["Au", "1a", 0, 0, 0], ["Au", "2g", 0, 0.5, 0.6298], ["Zn", "1b", 0.5, 0.5, 0], ["Ge", "1c", 0.5, 0.5, 0.5], ["Ge", "1d", 0, 0, 0.5], ["Ge", "2g", 0, 0.5, 0.8688]], "relaxed_in": "r²SCAN", "before_relaxation": {"source": "a calculated one from the Alexandria database", "space_group": "P-4m2", "cell": {"a": 4.462, "c": 10.681}, "sites": [["La", "2g", 0, 0.5, 0.2462], ["Au", "1a", 0, 0, 0], ["Au", "2g", 0, 0.5, 0.6326], ["Zn", "1b", 0.5, 0.5, 0], ["Ge", "1c", 0.5, 0.5, 0.5], ["Ge", "1d", 0, 0, 0.5], ["Ge", "2g", 0, 0.5, 0.8688]]}}, "notes_on_the_results": {"notes": ["No lower state came from starting with parallel spins."]}, "run_times": {"relaxation_and_ground_state": ["The learned potential PET-MAD, first guess at the structure, which DFT may not use (10 atoms): 14 s on 4 vCPUs (AMD EPYC).", "Our DFT code, r²SCAN single point, 5 runs (10 atoms): from 14 s (192 k-points, light settings) to 57 s (192 k-points, spin-polarised, light settings) on 4 vCPUs, summing to 2.3 min.", "Our DFT code, r²SCAN relaxation (10 atoms, 196 k-points, 5 steps): 12 s on 16 vCPUs (AMD EPYC).", "Our DFT code, r²SCAN single point with band energies (10 atoms, 256 k-points, bands at 121 k-points): 19 s on 16 vCPUs (AMD EPYC).", "Our DFT code, r²SCAN single point with density of states (10 atoms, 147 k-points, 1,176-point k-mesh for the density of states): 15 s on 16 vCPUs (AMD EPYC).", "Our DFT code, r²SCAN+SOC single point with density of states (10 atoms, 147 k-points, 1,176-point k-mesh for the density of states): 50 s on 16 vCPUs (AMD EPYC).", "Together these used 36 vCPU-minutes."]}}